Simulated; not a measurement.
{"formula": "GeSb2Te4", "space_group": "R-3m", "property": "barrier to an ion's migration", "of": {"ion": "Te", "charge": -2, "mechanism": "vacancy", "path": "the easiest"}, "method": {"name": "HSE06 in a supercell, on paths from nudged elastic bands in the learned potential PET-MAD", "program": "The DFT code, with UPET 0.3.1 and ASE 3.30 for the paths", "known_error": "In our tests on 21 barriers of charged defects in insulators, nearly all of them vacancies, HSE06 missed the measured one by 0.16 eV on average and was too low in 17, where r²SCAN missed by 0.13 eV."}, "notes": ["The barrier is the least energy, above the lowest form of one isolated vacancy, at which the hops that were found join into an endless path. The energy to make the vacancy, its binding to other defects, and zero-point motion are left out.", "The potential's own values and the size corrections come from structures that the learned potential PET-MAD relaxed and DFT didn't. The potential was trained on r²SCAN, and has no notion of charge.", "Each energy has its own size correction, for the strain between the defect and its periodic copies, which the potential finds in a cell of 224 atoms. The nearest copies lie hardly farther off in the larger cell, so it shows only part of the strain.", "An element's sites are numbered in the order in which the structure lists them.", "Fixed settings of the search for hops, unless a run says otherwise: BFGS relaxes the defect's forms to 0.015 eV/Å or for 150 steps, whichever comes first. A band starts with 5 to 9 images between its ends, and has springs of 1 eV/Å² and the improved tangent. FIRE moves it to 0.3 eV/Å or for 25 steps, and then, with its top image climbing and looser limits for the others, to 0.04 eV/Å or for 80 steps. A band that passes a resting place is split there. A top image that hasn't settled is then moved on its own, by BFGS. A hop is given up if its ends relax to other places, if over 0.12 eV/Å is left on its top image, or if an atom jumps over 2.2 Å between images. In a larger cell BFGS relaxes each form and saddle to 0.01 eV/Å or for 110 steps, with a saddle kept from moving along its band. Any band still running 120 minutes into the search is stopped, and so is any relaxation at 180 minutes.", "Fixed settings of DFT's correction of a hop: it takes up to 10 quasi-Newton steps, which start from the potential's force constants and move no atom over 0.2 Å. They end once the next is predicted to change the energy by under 0.02 eV, or 0.06 after the last that is allowed, and that change is added. A saddle whose first forces reach 0.15 eV/Å (rms) is also tested by a step off it, if any step is left. HSE06 takes its own such steps after the semilocal functional's, from that one's geometry and force constants wherever it has settled the cell.", "The values leave out spin–orbit coupling.", "The remaining notes are on the crystal's structure and ground state.", "Without spin–orbit coupling, a narrow gap in r²SCAN+rVV10 of a compound of Sb, Te, Hg or Tl can be too wide as well as too narrow.", "With spin–orbit coupling a gap in r²SCAN+rVV10 is usually too narrow, so it needn't be nearer the real one than the gap without."], "caution": "Some of these results are doubtful; see the notes after them.", "structure": {"cell": {"a": 4.26, "c": 41.376}, "sites": [["Ge", "3a", 0, 0, 0], ["Sb", "6c", 0, 0, 0.4224], ["Te", "6c", 0, 0, 0.1302], ["Te", "6c", 0, 0, 0.2928]], "relaxed_in": "r²SCAN+rVV10", "starting_structure": "a calculated one from the Alexandria database"}, "values": {"barrier_eV": 1.13, "path_crosses_the_crystal": "in the ab plane", "hops_calculated_in_DFT": [{"between": "Te1 and Te1", "length_Å": 3.89, "saddle_above_the_lowest_form_eV": 1.13}], "energy_above_the_lowest_form_eV": {"Te1": 0.0, "Te2": 0.29}, "neighbours_of_the_moving_ion": {"at_the_limiting_saddle": "1 Sb at 2.77 Å and 4 Te at 3.44 to 3.89 Å", "nearest_other_atom_there": "Sb at 3.46 Å", "nearest_Sb_when_it_is_on_its_lattice_site": "3 at 2.99 Å"}, "size_correction_in_the_barrier_eV": -0.07, "by_the_learned_potential_alone": {"barrier_eV": 0.92, "energies_along_the_limiting_hop_without_size_correction_eV": [0.0, 0.14, 0.37, 0.67, 0.91, 0.99, 0.78, 0.23, 0.01], "limiting_hop_bows_by_Å": 0.3}}, "ground_state": {"method": "r²SCAN+rVV10", "program": "dft", "energy_above_hull_meV_per_atom": 8, "magnetic_order": "none"}, "notes_on_the_results": {"notes": ["The supercell has 112 atoms and repeats every 16.9 Å, with the crystal's lattice held. The vacancy is made by removing Te²⁻, against a uniform background charge, so no polaron goes with it. The lattice is r²SCAN+rVV10's, and HSE06's own could give another barrier. Nothing is added to HSE06 for the dispersion forces that the ground state's method has. The potential has no notion of charge, so its own energies may be those of another charge.", "As the potential relaxes it, without DFT, the vacancy is lowest at Te1. It is 0.14 eV higher at Te2.", "For comparison, r²SCAN+rVV10 by the DFT code puts the limiting saddle 1.14 eV above the same form of the vacancy, with the same correction for the cell's size, where HSE06 has 1.13.", "On the vacancy as r²SCAN+rVV10 had relaxed it, HSE06 found forces of 0.11 eV/Å (rms), and took 1 step, which moved atoms by up to 0.09 Å. On the saddle as r²SCAN+rVV10 had relaxed it, HSE06 found forces of 0.10 eV/Å (rms), and took 2 steps, which moved atoms by up to 0.10 Å.", "HSE06 samples the supercell's whole zone with Γ alone.", "To the potential this lattice is squeezed, with a mean pressure of 0.9 GPa, which can shift its own values.", "In the supercell the potential has 0.99 eV for the saddle that limits its own easiest path, and on the same structures, with no atom moved, a second potential, PET-OMat, has 1.06 eV.", "The search follows a limited number of forms and hops, and can miss a lower path. Of 8 candidate hops, 7 were followed to a saddle."]}, "run_times": {"this_property": ["HSE06 single point (7 atoms, 49 k-points): 16 s on 16 vCPUs (AMD EPYC).", "HSE06 single point, 7 runs (111 atoms, 1 k-point, charged cell): 6.7 to 12 min each on 32 vCPUs (AMD EPYC), summing to 67 min.", "r²SCAN+rVV10 single point (7 atoms, 49 k-points): 10 s on 4 vCPUs (AMD EPYC).", "r²SCAN+rVV10 single point, 7 runs (111 atoms, 1 k-point, charged cell): 59 s to 2.5 min each on 16 vCPUs, summing to 10 min.", "The learned potential PET-MAD, relaxations and nudged elastic bands for a vacancy's hops (111 atoms, at least 7 paths, minima and saddles relaxed again with 223 atoms): 23 min on 16 vCPUs (AMD EPYC).", "The learned potential PET-MAD, finite-difference Hessian to precondition DFT's steps, 3 runs (111 atoms): 2.7 to 2.8 min each on 4 vCPUs (AMD EPYC), summing to 8.2 min.", "Together these used 46 vCPU-hours."]}}